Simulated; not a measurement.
{"property": "core-level binding energies and their shifts (XPS)", "surface": "bare α-Al₂O₃(0001)", "species": "Si2Cl6 (hexachlorodisilane), after a reaction on the surface. It is split into Cl5Si2 (bonded to the surface's Al and O) and Cl (bonded to the surface's Al). Within the adsorbate 2 Si–Cl bonds opened and 1 Si–Cl bond formed.", "structure_from": "r²SCAN+rVV10 in our DFT code relaxed it, after a search with a learned potential. That search was for the whole adsorbate and met this product on the way, so other products may lie lower, and the barrier to it wasn't calculated. In that functional it lies at -3.24 eV from the clean slab and the free adsorbate.", "series": ["Core levels of the products of the adsorption of Si2Cl6 on bare oxides, changing the oxide", "Core levels of the products of the adsorption of Si2Cl6 on α-Al₂O₃(0001), changing how the surface is ended"], "slab": "The slab was cut from the bulk crystal, with 4 Al–O₃–Al layers, of which the lowest is held. Its back is bare and relaxed. Here its cell has 56 Al, 84 O, 2 Si and 6 Cl in all, on 1.37 nm², which makes 0.73 of the added species per nm².", "definition": "A binding energy is the energy that takes one electron out of that atom's core shell, with the other electrons relaxed and the nuclei held, as in the main line of an X-ray photoelectron spectrum (XPS). It counts from the clean face's vacuum level, with the substrate's own lines held where they are on the clean face, as spectra are aligned in practice. A measured spectrum counts from the sample's Fermi level, and so lies several eV lower, so it's the distances between the lines here, the substrate's included, that compare with one. A shift is this line less the other, so that a positive one is a higher binding energy. Its initial-state part is the change in the depth of the shell's Kohn–Sham level without a hole, and its final-state part is the rest, which is negative where the hole is better screened. Satellites, multiplets and vibrations are left out.", "method": "Plane-wave PAW DFT in VASP 6.6.1, in r²SCAN, HSE06 and PBEsol, all on that one structure, with a cutoff of 450 eV, real-space projectors, Gaussian smearing of 0.05 eV, the Γ point, and the Coulomb kernel cut off across the vacuum. The PAW files are Al_GW, O, Si_GW and Cl_GW. Each energy is the difference of two self-consistent total energies, with and without the hole (ΔSCF). The hole is spherical and has no spin, and the rest of the core is frozen. The runs have no spin. The electron leaves the slab. Our own classical correction turns the thin slab, with a hole in every cell, into a thick solid with one hole. It treats the hole as a charge in a layered dielectric (after Komsa and Pasquarello, Phys. Rev. Lett. 110, 095505, 2013), whose permittivity is the slab's own answer to a field in r²SCAN. With a hole the bands' fillings are held, with few or no empty bands, so VASP's warnings of too few bands and of their order are expected. The energy is minimised until a step gains under 3 meV, or for at most 16 steps (twice, if those still gain over 30), in PBEsol from the ground state's orbitals, and then in each other functional from the last one's. That aims at the state which grows out of the ground state, though where the hole pulls an empty level down, electrons can drift into it. Charges are Bader's, from critic2, and count the hole's own. They're only a rough guide to a shift, since a hole makes its atom's basin swell, and the border between two atoms of one element moves easily. So a species' gain of Bader electrons overstates what the hole draws from the slab, most of all where its atom is bonded to the surface. A bond here is a distance within about 0.4 Å of the sum of two covalent radii.", "scale": "The calculation gives only differences, so each functional is made to match one measured line of each element, which no shift depends on: Si 2p3/2 at 107.1 eV in SiH4 gas (our estimate from the 107.3 eV that Ozaki et al., 2016 give for Si 2p, which we take for the doublet's centre); Cl 2p3/2 at 207.39 eV in HCl gas (as given by Beach, 1985); Al 2p3/2 at 72.7 eV from the Fermi level in aluminium (as given by Preobrajenski et al., 2021), with HSE06 made to match r²SCAN on AlCl3 gas instead; O 1s at 539.9 eV in H2O gas (as given by Ozaki et al., 2016). ", "known_errors": "Our lab check was on OH, water and small molecules on oxides, half of them on TiO₂. r²SCAN missed 14 measured shifts between two lines of one element in one sample by 0.30 eV on average, or 11% of their mean size (HSE06 by 0.31 eV and PBEsol by 0.29 eV), and by 1.1 at most, and had the right sign in 14 of the 14 of 0.2 eV or more. It missed 4 distances between lines of unlike elements by 0.34 eV on average, or 0.16% (HSE06 by 0.26 eV and PBEsol by 0.53 eV), and by 0.5 at most. That met our own marks. It had no case like this one, with such a species on this sort of substrate, so these values' errors may be larger. The scale of Al is set in a metallic crystal, and carries over to other materials less well. On such scales r²SCAN's binding energies of gases were off from measurements by -0.1 to +0.1 eV for Sn, -1.2 to -0.3 eV for Ti, -1.1 to -0.3 eV for Cr, +0.3 to +0.4 eV for Fe and +0.2 to +0.9 eV for Co (at most 0.3%), and no other element was tested. A distance between such a line and another element's has that error too, and shifts between like compounds should be surer. On the molecules by which we chose the PAW files, r²SCAN's shifts differed on average from those of all-electron PySCF, whose whole core relaxes, by 0.18 eV for Si (7%; 6 molecules; 0.11 eV in the final-state part alone), 0.09 eV for Cl (3%; 7 molecules; 0.03 eV in the final-state part alone), 0.15 eV for Al (6%; 6 molecules; 0.09 eV in the final-state part alone) and 0.03 eV for O (2%; 8 molecules; 0.05 eV in the final-state part alone). In tests on a few insulators and semiconductors, a line moved by 0.03 eV on average and 0.16 at most with the holes twice as far apart, at the same coverage (21 holes, in PBEsol); by 0.03 eV on average and 0.10 at most with a thicker slab (9 holes, in PBEsol); by 0.01 eV on average and 0.08 at most with a finer k-mesh (15 holes, in PBEsol); by 0.03 eV on average and 0.13 at most with a cutoff of 600 eV and exact projectors (9 holes, in r²SCAN). Between our thin slabs of one compound, the distance of the substrate's own lines from each other varies by up to about 0.4 eV (0.7 in SrTiO₃). No shift of a surface species from a free molecule was checked against measurements, and such a one also has the error of the face's vacuum level. The lines are for this coverage, and include the field of the species in the other cells. In three PBEsol tests outside metals, a quarter of the coverage moved a line by 0.14 to 0.37 eV, or 14 to 27% of the species' change to the vacuum level. A line also depends on its structure: bonds 0.02 Å shorter moved one molecule's Hf 4f by 0.22 eV.", "substrate": {"about": "Its own lines are of a hole on one atom near the clean slab's middle, which is only 3 Å under its outermost atoms, moved by their initial-state shifts to the mean of that element's atoms there.", "binding_energy_eV": {"Al 2p3/2": {"r²SCAN": 78.69, "HSE06": 78.57, "PBEsol": 78.47}, "O 1s": {"r²SCAN": 535.34, "HSE06": 535.24, "PBEsol": 535.46}}, "electronic_permittivity_in_the_slab's_middle_in_r²SCAN": 3.2, "change_of_the_vacuum_level_from_the_clean_face's_in_r²SCAN_eV": 0.81}, "lines": [{"line": "Si 2p3/2", "atom": "Si1", "which_is": "Si in Cl5Si2, bonded to 2 Cl and Si, and to 3 O of the surface", "atoms_like_it_with_itself": 1, "bond_lengths_ang": {"Cl": [2.39, 2.4], "Si": [2.5], "surface O": [1.75, 1.75, 1.8]}, "height_over_the_clean_face's_outermost_heavy_atom_ang": 1.0, "binding_energy_eV": {"r²SCAN": 107.86, "HSE06": 107.98, "PBEsol": 107.67}, "shifts": [{"from": "free Si2Cl6's Si bonded to 3 Cl and Si", "eV": {"r²SCAN": -1.32, "HSE06": -1.32, "PBEsol": -1.38}, "initial-state_part_in_r²SCAN_eV": -0.19, "final-state_part_in_r²SCAN_eV": -1.13}], "in_r²SCAN": {"bader_charge_without_and_with_the_hole_e": [2.52, 1.97], "species'_gain_of_bader_electrons_with_the_hole": 0.49, "correction_for_the_hole's_images_already_included_eV": 2.41}}, {"line": "Cl 2p3/2", "atom": "Cl2", "which_is": "Cl in Cl5Si2, bonded to Si, and to Al of the surface", "atoms_like_it_with_itself": 1, "bond_lengths_ang": {"Si": [2.39], "surface Al": [2.39]}, "height_over_the_clean_face's_outermost_heavy_atom_ang": 2.2, "binding_energy_eV": {"r²SCAN": 203.79, "HSE06": 203.76, "PBEsol": 203.83}, "shifts": [{"from": "free Si2Cl6's Cl bonded to Si", "eV": {"r²SCAN": -2.67, "HSE06": -2.7, "PBEsol": -2.59}, "initial-state_part_in_r²SCAN_eV": -1.36, "final-state_part_in_r²SCAN_eV": -1.31}], "in_r²SCAN": {"bader_charge_without_and_with_the_hole_e": [-0.75, -0.04], "species'_gain_of_bader_electrons_with_the_hole": 0.16, "correction_for_the_hole's_images_already_included_eV": 2.47}}, {"line": "Cl 2p3/2", "atom": "Cl3", "which_is": "Cl in Cl5Si2, bonded to Si, and to Al of the surface", "atoms_like_it_with_itself": 2, "bond_lengths_ang": {"Si": [2.2], "surface Al": [2.51]}, "height_over_the_clean_face's_outermost_heavy_atom_ang": 2.5, "binding_energy_eV": {"r²SCAN": 204.35, "HSE06": 204.32, "PBEsol": 204.34}, "shifts": [{"from": "free Si2Cl6's Cl bonded to Si", "eV": {"r²SCAN": -2.11, "HSE06": -2.14, "PBEsol": -2.08}, "initial-state_part_in_r²SCAN_eV": -0.92, "final-state_part_in_r²SCAN_eV": -1.19}], "in_r²SCAN": {"bader_charge_without_and_with_the_hole_e": [-0.76, -0.05], "species'_gain_of_bader_electrons_with_the_hole": 0.13, "range_of_the_like_atoms'_initial-state_shifts_from_this_one_eV": [0.0, 0.2], "correction_for_the_hole's_images_already_included_eV": 2.52}}, {"line": "Si 2p3/2", "atom": "Si4", "which_is": "Si in Cl5Si2, bonded to 3 Cl and Si", "atoms_like_it_with_itself": 1, "bond_lengths_ang": {"Cl": [2.03, 2.1, 2.2], "Si": [2.5]}, "height_over_the_clean_face's_outermost_heavy_atom_ang": 2.8, "binding_energy_eV": {"r²SCAN": 107.39, "HSE06": 107.53, "PBEsol": 107.28}, "shifts": [{"from": "free Si2Cl6's Si bonded to 3 Cl and Si", "eV": {"r²SCAN": -1.79, "HSE06": -1.77, "PBEsol": -1.77}, "initial-state_part_in_r²SCAN_eV": -0.68, "final-state_part_in_r²SCAN_eV": -1.11}], "in_r²SCAN": {"bader_charge_without_and_with_the_hole_e": [1.92, 1.29], "species'_gain_of_bader_electrons_with_the_hole": 0.18, "correction_for_the_hole's_images_already_included_eV": 2.55}}, {"line": "Cl 2p3/2", "atom": "Cl5", "which_is": "Cl, bonded to Al of the surface", "atoms_like_it_with_itself": 1, "bond_lengths_ang": {"surface Al": [2.17]}, "height_over_the_clean_face's_outermost_heavy_atom_ang": 2.6, "binding_energy_eV": {"r²SCAN": 203.63, "HSE06": 203.59, "PBEsol": 203.68}, "shifts": [{"from": "free Si2Cl6's Cl bonded to Si", "eV": {"r²SCAN": -2.83, "HSE06": -2.87, "PBEsol": -2.74}, "initial-state_part_in_r²SCAN_eV": -1.84, "final-state_part_in_r²SCAN_eV": -0.99}], "in_r²SCAN": {"bader_charge_without_and_with_the_hole_e": [-0.78, -0.01], "species'_gain_of_bader_electrons_with_the_hole": 0.15, "correction_for_the_hole's_images_already_included_eV": 2.52}}, {"line": "Cl 2p3/2", "atom": "Cl6", "which_is": "Cl in Cl5Si2, bonded to Si", "atoms_like_it_with_itself": 2, "bond_lengths_ang": {"Si": [2.03]}, "height_over_the_clean_face's_outermost_heavy_atom_ang": 4.7, "binding_energy_eV": {"r²SCAN": 204.5, "HSE06": 204.48, "PBEsol": 204.48}, "shifts": [{"from": "free Si2Cl6's Cl bonded to Si", "eV": {"r²SCAN": -1.95, "HSE06": -1.98, "PBEsol": -1.94}, "initial-state_part_in_r²SCAN_eV": -1.08, "final-state_part_in_r²SCAN_eV": -0.87}], "in_r²SCAN": {"bader_charge_without_and_with_the_hole_e": [-0.73, 0.02], "species'_gain_of_bader_electrons_with_the_hole": 0.16, "correction_for_the_hole's_images_already_included_eV": 2.7}}, {"line": "Al 2p3/2", "atom": "Al7", "which_is": "surface Al bonded to 3 O, and to 2 Cl of the species", "atoms_like_it_with_itself": 1, "bond_lengths_ang": {"O": [1.71, 1.73, 1.86], "species Cl": [2.39, 2.51]}, "height_over_the_clean_face's_outermost_heavy_atom_ang": 0.5, "binding_energy_eV": {"r²SCAN": 79.3, "HSE06": 79.25, "PBEsol": 79.09}, "shifts": [{"from": "the substrate's own line", "eV": {"r²SCAN": 0.61, "HSE06": 0.68, "PBEsol": 0.62}, "initial-state_part_in_r²SCAN_eV": 0.53, "final-state_part_in_r²SCAN_eV": 0.08}], "in_r²SCAN": {"bader_charge_without_and_with_the_hole_e": [2.47, 2.8], "correction_for_the_hole's_images_already_included_eV": 2.34}}, {"line": "O 1s", "atom": "O8", "which_is": "surface O bonded to 3 Al, and to Si of the species", "atoms_like_it_with_itself": 3, "bond_lengths_ang": {"Al": [1.85, 2.02, 2.25], "species Si": [1.75]}, "height_over_the_clean_face's_outermost_heavy_atom_ang": 0.1, "binding_energy_eV": {"r²SCAN": 536.78, "HSE06": 536.7, "PBEsol": 536.82}, "shifts": [{"from": "the substrate's own line", "eV": {"r²SCAN": 1.44, "HSE06": 1.46, "PBEsol": 1.36}, "initial-state_part_in_r²SCAN_eV": 1.56, "final-state_part_in_r²SCAN_eV": -0.12}], "in_r²SCAN": {"bader_charge_without_and_with_the_hole_e": [-1.67, -0.98], "range_of_the_like_atoms'_initial-state_shifts_from_this_one_eV": [0.0, 0.11], "correction_for_the_hole's_images_already_included_eV": 2.32}}, {"line": "Al 2p3/2", "atom": "Al9", "which_is": "surface Al bonded to 3 O, and to Cl of the species", "atoms_like_it_with_itself": 1, "bond_lengths_ang": {"O": [1.7, 1.74, 1.85], "species Cl": [2.17]}, "height_over_the_clean_face's_outermost_heavy_atom_ang": 0.5, "binding_energy_eV": {"r²SCAN": 78.81, "HSE06": 78.73, "PBEsol": 78.65}, "shifts": [{"from": "the substrate's own line", "eV": {"r²SCAN": 0.12, "HSE06": 0.16, "PBEsol": 0.18}, "initial-state_part_in_r²SCAN_eV": -0.06, "final-state_part_in_r²SCAN_eV": 0.18}], "in_r²SCAN": {"bader_charge_without_and_with_the_hole_e": [2.46, 2.88], "correction_for_the_hole's_images_already_included_eV": 2.35}}, {"line": "Al 2p3/2", "atom": "Al10", "which_is": "surface Al bonded to 3 O, and to Cl of the species", "atoms_like_it_with_itself": 1, "bond_lengths_ang": {"O": [1.7, 1.71, 1.84], "species Cl": [2.26]}, "height_over_the_clean_face's_outermost_heavy_atom_ang": 0.4, "binding_energy_eV": {"r²SCAN": 79.32, "HSE06": 79.25, "PBEsol": 79.14}, "shifts": [{"from": "the substrate's own line", "eV": {"r²SCAN": 0.63, "HSE06": 0.68, "PBEsol": 0.66}, "initial-state_part_in_r²SCAN_eV": 0.41, "final-state_part_in_r²SCAN_eV": 0.22}], "in_r²SCAN": {"bader_charge_without_and_with_the_hole_e": [2.46, 2.86], "correction_for_the_hole's_images_already_included_eV": 2.31}}], "agreement_of_the_functionals": {"shifts_whose_sign_they_agree_on": 10, "shifts_whose_sign_they_disagree_on": 0, "their_mean_span": "0.07 eV, or 5% of the shifts' mean size"}, "clean_face's_top_atoms'_binding_energies_in_r²SCAN_eV": ["Al bonded to 3 O, 0.0 Å deep: 79.04", "O bonded to 3 Al, 0.1 Å deep: 535.48", "Al bonded to 6 O, 1.0 Å deep: 78.19", "Al bonded to 6 O, 1.3 Å deep: 78.65"], "structure": {"about": "In Å, with z along the outward normal. The atoms with lines are numbered, and the rest of the species and the slab's nearest atoms follow.", "cell_ang": [[12.576, 0.0, 0.0], [-6.288, 10.891, 0.0], [0.0, 0.0, 22.0]], "atoms": ["Si1 0.00 0.00 0.00", "Cl2 1.35 1.57 1.20", "Cl3 3.12 -0.83 1.47", "Si4 1.03 -1.47 1.74", "Cl5 -1.49 -2.70 1.59", "Cl6 0.60 -0.93 3.65", "Al7 2.72 0.63 -0.52", "O8 -1.13 -0.94 -0.95", "Al9 -1.05 -2.74 -0.53", "Al10 -1.97 2.06 -0.64", "Cl -1.69 1.03 1.35", "Cl 1.60 -3.48 1.75", "O -2.29 -3.65 -1.25", "O -3.15 1.02 -1.26", "O 4.15 -0.03 -1.21", "O -2.16 3.68 -1.14", "O 2.37 2.11 -1.33", "O 0.51 -3.11 -1.20", "O 1.30 -0.41 -1.10", "O -0.35 1.35 -1.13", "Al -2.78 -0.52 -2.05", "Al -0.07 0.04 -2.68", "O -1.67 0.44 -3.35", "O -3.88 -1.61 -1.16", "O 0.31 -1.57 -3.34", "O -2.47 -1.93 -3.29", "O -0.38 -5.58 -1.17", "Al -1.89 -5.18 -2.07", "O 4.91 2.57 -1.18", "Al 5.30 1.05 -2.06", "Al -3.67 4.15 -2.03", "O -4.80 3.04 -1.16", "O 3.19 -2.47 -1.18", "Al 0.84 2.60 -2.08", "O -3.41 2.72 -3.34", "O -0.59 3.03 -3.28"]}, "run_times": ["the ground state of a slab in VASP, in PBEsol and then r²SCAN and then HSE06, with its answer to a field (148 atoms): 2,167 s on 16 vCPUs (AMD EPYC).", "a core hole of a slab in VASP, in PBEsol and then r²SCAN and then HSE06, 10 runs (148 atoms): 786 to 4,485 s each on 16 vCPUs (AMD EPYC, Intel Xeon)."]}